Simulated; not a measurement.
{"material": "amorphous Ga₂₂Ge₁₅Se₆₃", "nominal_atomic_percent": {"Ga": 22.0, "Ge": 15.0, "Se": 63.0}, "how_its_cells_were_made": "A learned potential (a NEP) cooled 6 melts of about 100 atoms (starting temperature 1200 K) at 0.7 K/ps, under 0.3 GPa, and another, PET-MAD, annealed them. VASP, in r²SCAN+rVV10 without spin, then relaxed each glass's atoms and volume at 0 K. The melts were cooled under a load, which was chosen to bring six trial glasses near their measured densities. So fast a quench leaves more disorder than a real glass has, and the composition may really crystallise or unmix.", "cell": "Number 3 of 6. One cell's values scatter about the glass's.", "atoms_in_the_cell": {"Ga": 22, "Ge": 15, "Se": 63}, "structure": {"method": "A learned potential's quench, last relaxed in r²SCAN+rVV10 by our DFT code.", "cubic_cell_side_angstrom": 14.041, "positions_angstrom": {"Ga": [[2.79, 7.98, 0.85], [8.54, 7.22, 5.19], [0.64, 13.71, 2.52], [2.5, 11.66, 13.95], [5.8, 5.21, 10.97], [1.14, 4.37, 5.29], [2.35, 12.77, 10.42], [8.0, 8.12, 12.55], [11.71, 2.28, 8.32], [9.44, 5.15, 8.08], [11.74, 6.81, 13.45], [5.19, 13.02, 8.36], [13.99, 10.04, 9.42], [10.36, 1.46, 1.79], [8.13, 1.24, 8.63], [3.61, 3.32, 2.24], [3.25, 5.52, 8.18], [5.15, 2.13, 7.41], [13.12, 8.9, 1.52], [0.83, 8.0, 12.45], [8.62, 4.44, 13.61], [1.55, 0.55, 13.55]], "Ge": [[0.27, 1.7, 10.28], [12.94, 2.17, 4.79], [3.75, 7.64, 5.31], [6.98, 1.47, 2.64], [8.38, 0.15, 13.52], [2.63, 10.8, 3.38], [6.43, 13.78, 5.65], [5.59, 5.92, 0.59], [12.84, 10.06, 6.7], [12.86, 5.84, 10.07], [8.71, 10.97, 12.15], [10.75, 9.63, 3.99], [6.44, 7.11, 7.3], [10.53, 13.63, 10.69], [14.02, 4.61, 1.84]], "Se": [[9.03, 8.3, 3.16], [6.69, 1.61, 0.3], [2.12, 0.82, 9.21], [1.63, 6.22, 13.78], [8.58, 9.77, 0.12], [2.19, 5.08, 3.19], [5.84, 1.16, 9.56], [4.03, 11.39, 9.52], [9.73, 13.28, 1.15], [7.43, 1.87, 6.36], [12.55, 0.23, 9.41], [4.27, 7.84, 7.89], [9.63, 6.35, 12.36], [9.94, 1.38, 12.1], [1.24, 6.13, 6.9], [2.75, 9.48, 12.93], [8.05, 9.43, 10.53], [6.14, 6.42, 5.05], [1.06, 10.17, 7.31], [12.16, 12.15, 5.76], [0.6, 7.58, 10.07], [9.7, 3.08, 9.38], [12.77, 9.02, 13.11], [0.2, 2.18, 12.54], [4.15, 0.1, 6.36], [12.42, 0.61, 3.05], [9.98, 11.42, 5.39], [1.29, 12.47, 4.41], [11.69, 10.09, 8.77], [0.39, 11.63, 11.11], [7.63, 5.32, 1.54], [12.84, 4.47, 4.23], [5.3, 2.69, 3.77], [4.08, 10.09, 5.09], [5.73, 7.15, 12.5], [11.17, 6.74, 8.75], [4.24, 4.03, 0.07], [3.42, 13.49, 12.57], [4.01, 11.68, 1.73], [7.01, 13.25, 3.46], [8.97, 2.51, 3.4], [12.74, 4.98, 12.22], [4.84, 7.66, 1.97], [0.27, 12.61, 0.39], [12.2, 8.27, 5.28], [7.13, 12.74, 12.18], [3.99, 3.95, 6.56], [12.22, 6.66, 1.79], [1.31, 8.82, 2.64], [8.27, 8.56, 7.18], [7.23, 3.54, 11.83], [10.99, 11.69, 11.91], [6.94, 11.98, 7.04], [11.08, 1.72, 6.14], [9.46, 5.07, 5.72], [7.04, 5.32, 8.76], [1.81, 1.64, 1.66], [13.72, 3.68, 8.88], [9.2, 13.16, 8.8], [3.5, 4.82, 10.44], [11.9, 10.76, 2.28], [1.05, 1.99, 5.68], [10.71, 3.33, 0.32]]}}, "density": {"method": "The volume that VASP's r²SCAN+rVV10 gave after the learned potential's quench.", "known_error": "It was about 4% under the measured density in 32 chalcogenide glasses and films.", "g_per_cm3": 4.56}, "thermal_conductivity": {"method": "Calculated by the harmonic theory of Allen and Feldman, in r²SCAN+rVV10 without spin, by our plane-wave PAW DFT code. That relaxed the cell's atoms again at its volume, to 0.003 eV/Å, and found its force constants by perturbation theory, at 420 eV and Γ. They were interpolated to 4×4×4 wavevectors. The long-ranged forces of the Born charges are left out in this cell, where the filled and empty levels at that k-point, which may be a defect's, lie within 0.5 eV, and the levels there are smeared by 0.05 eV. A mode's diffusivity sums its couplings to the others by the heat flux, and we gave that sum's delta function a Gaussian's standard deviation of 0.44 meV, which is four spacings of the lower half of the modes. The modes have Bose–Einstein statistics, and the structure is frozen at every temperature. Anharmonicity, the long free paths of sound waves, any electrons' heat and a film's interfaces are left out.", "known_error": "It usually reads low, and it failed its check on changes. For about 35 chalcogenide glasses and films at room temperature, it gave a median of about 0.75 of the measured value, and 0.6 to 1.15 for eight in ten. Most bulk selenides read about 0.7, as did Ge₂Sb₂Te₅, the best-measured film, while one laboratory's films and two Te-rich glasses mostly read high. It followed the changes among bulk Ge–Ga–Se glasses, but among like tellurides it did worse than assuming none. Other temperatures are unchecked, and many such glasses soften or crystallise below 600 K.", "at_300_k_w_per_m_k": 0.179, "along_x_y_and_z_at_300_k_w_per_m_k": [0.172, 0.177, 0.188], "by_temperature_w_per_m_k": {"100 K": 0.157, "150 K": 0.169, "200 K": 0.175, "250 K": 0.177, "300 K": 0.179, "400 K": 0.181, "500 K": 0.181, "600 K": 0.182}}, "run_times": ["r²SCAN+rVV10 relaxation, perturbation theory and Allen–Feldman sums in our DFT code (100 atoms): 3,739 s on 16 vCPUs (AMD EPYC)."]}